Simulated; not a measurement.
{"formula": "Ba3Zr2TiO9", "space_group": "P-3m1", "property": "large polarons", "method": {"name": "r²SCAN, by Fröhlich's model and Feynman's solution of it, from the band masses, the Born charges and the vibrations at Γ", "program": "dft", "known_error": "In our tests on six simple semiconductors and halides, the electrons' coupling lay within 20% of the value that follows from measurements in five (listed by Devreese, arXiv:cond-mat/0004497) and was half of it in CuCl (whose measured phonon we took from memory), and holes, edges of d or f bands and compounds of Pb, Bi or Po weren't tested."}, "notes": ["Masses are in electron masses, at the polar phonons' energy from each band edge, and α is the Fröhlich coupling. The model leaves out short-range forces, which can trap a carrier whatever its α.", "The remaining notes are on the crystal's structure and ground state.", "In a wide-gap oxide of Ti, V, Nb, Ta, Mo or W, the gap in r²SCAN is typically 0 to 15% below the measured edge of absorption, by our tests."], "caution": "Some of these results are doubtful; see the notes after them.", "structure": {"cell": {"a": 5.841, "c": 7.16}, "sites": [["Ba", "1a", 0, 0, 0], ["Ba", "2d", "1/3", "2/3", 0.3361], ["Zr", "2d", "1/3", "2/3", 0.8273], ["Ti", "1b", 0, 0, 0.5], ["O", "3e", 0.5, 0, 0], ["O", "6i", 0.1612, 0.8388, 0.6597]], "relaxed_in": "r²SCAN", "starting_structure": "a calculated one from the Alexandria database"}, "values": {"electron_frohlich_coupling": 2.43, "electron_polaron_binding_meV": 192, "electron_polaron_mass_m_e": 1.4, "hole_frohlich_coupling": 3.55, "hole_polaron_binding_meV": 285, "hole_polaron_mass_m_e": 4.4, "mean_longitudinal_polar_phonon_meV": 76}, "ground_state": {"method": "r²SCAN", "program": "dft", "energy_above_hull_meV_per_atom": 3, "magnetic_order": "none"}, "notes_on_the_results": {"notes": ["ε∞ is 4.90 and ε₀ is 90.2, and 1/ε∞ − 1/ε₀, as a mean over directions, is 0.193. The longitudinal polar modes that screen most lie between 52 and 85 meV.", "Electrons, at Γ: the conductivity mass is 0.82, and α uses ⟨√m⟩² = 0.88, over 3 bands. Summed over the polar modes, α is 2.43, and with a mean phonon of 76 meV the length √(ħ/2mω) is 7.5 Å. The polaron is bound by 192 meV, and its mass is 1.4. The bands' mixing, which is left out, would make the polaron heavier. By direction and band, the masses run from about 0.49 to 3.9 or more, so one mass stands for them only roughly.", "Holes, at A: the conductivity mass is 1.9, and α uses ⟨√m⟩² = 1.9, over 3 bands. Summed over the polar modes, α is 3.55, and with a mean phonon of 76 meV the length √(ħ/2mω) is 5.2 Å. The polaron is bound by 285 meV, and its mass is 4.4. The bands' mixing, which is left out, would make the polaron heavier. By direction and band, the masses run from about 0.89 to 11 or more, so one mass stands for them only roughly. So heavy a carrier, with so short a length, may really be a small polaron, which this model doesn't describe."]}, "run_times": {"this_property": ["r²SCAN DFPT Γ-point phonons, permittivity and Born charges with their ground state (15 atoms, 4×4×4 k-mesh, further k-points of its own for the field's response): 30 s on 16 vCPUs (AMD EPYC).", "r²SCAN single point with band energies, 2 runs (15 atoms, 4×4×4 k-mesh, bands at 56 k-points): 20 to 21 s each on 4 vCPUs (AMD EPYC).", "Together these used 11 vCPU-minutes."]}}